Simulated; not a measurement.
{"formula": "La3InO6", "space_group": "Cmc2_1", "property": "point defect", "of": {"defect": "interstitial O"}, "method": {"name": "r²SCAN supercell at one k-point, searched from several starting structures in PBEsol, relaxed in VASP, given its energies by single points in our DFT code, corrected for its size, and set against HSE06's band edges", "program": "VASP 6.6.1 for the supercells' structures, with our DFT code for their energies, our DFT code for the band edges and the permittivity, and pydefect 0.10.1 for the correction", "known_error": "This sort of defect wasn't checked systematically, but donors' levels deeper than 0.1 eV were 0.4 eV from measured ones on average, and anion vacancies' 0.6 eV; formation energies were 0.5 eV off for Schottky and Frenkel pairs, nearly all in halides, and a like calculation of neutral oxygen vacancies was 0.8 eV off. All those tests but the oxygen vacancies' had VASP's energies for the supercells, and not our DFT code's. The cells weren't relaxed again in our DFT code, which would usually change the energies only slightly. A capture's relaxation and emission peak are more sensitive to that."}, "notes": ["Charges from +2 to −2 were calculated, in a supercell of 60 atoms whose images lie 9.6 Å apart. There, at one mean-value k-point, away from Γ, VASP relaxed 19 defect structures with PBEsol, and then, with r²SCAN, the best at each charge that the defect held. A relaxation stops, often at its first step in the second functional, once it is predicted to gain under 4 meV more in the first or 8 meV in the second, and that gain is counted. One that runs out of steps may have up to 50 meV left. The size correction (after Kumagai and Oba) uses a static permittivity of 17.3 to 18.4 by axis.", "The remaining notes are on the crystal's structure and ground state.", "The gap in r²SCAN is typically 20 to 30% too narrow, by our tests."], "caution": "Some of these results are doubtful; see the notes after them.", "values": {"host_band_gap_eV": 4.28, "stable_charges": [2, 1, 0, -2], "transition_levels": [{"charges": "+2/+1", "above_valence_band_eV": 0.69, "below_conduction_band_eV": 3.59}, {"charges": "+1/0", "above_valence_band_eV": 0.93, "below_conduction_band_eV": 3.34}, {"charges": "0/-2", "above_valence_band_eV": 2.09, "below_conduction_band_eV": 2.18}], "formation_energy_with_fermi_level_at_valence_band_top_eV": {"+2": 0.15, "+1": 0.83, "0": 1.77, "-1": 4.05, "-2": 5.95}, "formation_energy_with_fermi_level_in_mid_gap_eV": 1.68, "growth_for_these_energies": {"favours_the_defect": "most", "chemical_potentials_from_elements_at_0_K_eV": {"O": -1.1}, "in_equilibrium_with": ["the phases into which the crystal would decompose, in its place", "O₂ gas at 1000 K and 1 bar"]}, "opposite_growth": {"chemical_potentials_from_elements_at_0_K_eV": {"O": -3.19}, "in_equilibrium_with": ["the phases into which the crystal would decompose, in its place", "elemental In", "solid La₂O₃ from the Materials Project", "solid LaInO₃ from the Materials Project"], "adds_to_formation_energy_eV": 2.09}, "unpaired_electrons": {"+2": 0, "+1": 1, "0": 0, "-2": 0}, "capture_of_a_carrier": {"charge_before": -1, "captures": "hole", "zero_phonon_line_eV": 2.28, "relaxation_energy_eV": null, "mean_phonon_energy_meV": null, "huang_rhys_factor": null, "classical_barrier_to_nonradiative_capture_eV": null, "emission_peak_if_radiative_eV": null, "emission_width_at_300_K_eV": null}}, "structure": {"cell": {"a": 9.466, "b": 11.902, "c": 5.842}, "sites": [["La", "4a", 0, 0.1034, 0], ["La", "8b", 0.1958, 0.3934, 0.0432], ["In", "4a", 0, 0.314, 0.5678], ["O", "4a", 0, 0.2823, 0.2256], ["O", "4a", 0, 0.4681, 0.734], ["O", "8b", 0.1594, 0.0135, 0.2732], ["O", "8b", 0.1595, 0.2365, 0.7569]], "relaxed_in": "r²SCAN", "starting_structure": "a calculated one from the Alexandria database"}, "ground_state": {"method": "r²SCAN", "program": "our DFT code", "energy_above_hull_meV_per_atom": 29, "magnetic_order": "none"}, "notes_on_the_results": {"notes": ["Aligned by the mean electrostatic potential, HSE06's valence-band top lies 0.68 eV below r²SCAN's, and its conduction-band bottom 0.30 eV above r²SCAN's, whose gap is 3.30 eV with the supercell's settings. Unless it is said below, a deep level stays put while those edges move, so its depth changes by that edge's shift.", "The formation energies and levels are from single points in our DFT code with r²SCAN, at the same k-point, on the structures that VASP relaxed: the perfect cell's and the defect's at charges of +2, +1, 0, −1 and −2. The elements' energies are our DFT code's too, as the chemical potentials are. The structures, the spins, the orbitals that decide which states count and the relaxation that follows a capture are VASP's. So are r²SCAN's own gap and band edges above, and the energy by which the perfect crystal traps a carrier, which therefore compares only roughly with the energies here.", "The level (0/−2) takes more than one electron at once (negative U), and there the charge −1 lies 0.19 eV higher.", "At a charge of −2, it has 1 In at 2.04 Å, 3 La at 2.31 to 2.74 Å and 1 O at 2.49 Å. At a charge of 0, it has 1 O at 1.51 Å, and one O atom has moved 0.8 Å away from it. At a charge of +1, with one unpaired electron and 82% of the atoms' spin on three O, it has 1 O at 1.45 Å. At a charge of +2, it has 2 O at 1.49 Å.", "These energies put the crystal 29 meV per atom above its competing phases of other formulas, which is within the functional's error, so it is taken as level with them, which narrows the chemical potentials' range or fixes them. From its element at 0 K, whatever else that would form, it costs 1.10 eV less.", "At a charge of −1 the defect can capture a hole from the valence-band top, which frees 2.28 eV. The energy that the atoms then give to phonons is uncertain, since before they move the captured carrier may lie partly in a band, so it isn't given, and nor is what follows from it. Any error in HSE06's gap passes into these energies. This capture is at the level (0/−1), 2.28 eV above the valence-band top and 1.99 eV below the conduction-band bottom. That isn't among the levels above, since the state at a charge of −1 misses being stable by 0.19 eV where it comes nearest. In that state, with one unpaired electron and 79% of the atoms' spin on two O, it has 1 In at 2.20 Å, 3 O at 2.20 to 2.61 Å and 3 La at 2.42 to 2.61 Å. The hole is taken from its band's edge, though by this method it first traps itself in this crystal, by 0.50 eV, which would lower the zero-phonon line by as much.", "O₂ is taken as no richer than at 1000 K and 1 bar, and all else is at 0 K. With the Fermi level less than 1.30 eV below the conduction-band bottom its energy is below zero, so it would form until it had pushed the Fermi level back.", "By this method, the last hole at a charge of +2 is bound hardly more deeply, if at all, than one that traps itself in the perfect crystal, which gains 0.50 eV with its self-interaction avoided. So it may belong or pass to the host, and that charge may not be stable. Each charge's spin was chosen at a k-point that splits degenerate levels, and in PBEsol unless another came close there, so a higher one may be the true one. Only its likeliest places were calculated, so a lower one may have been missed. Only the nearest neighbours are listed, so longer bonds may be left out. HSE06 often makes so wide a gap too narrow, by a few tenths of an eV or, in the widest, by over 2 eV, so levels may lie further from one edge or both than is given, and one just inside the true gap may be missed. The edges' error also passes into the formation energies of charged states, and of those with a shallow or localised carrier."]}, "run_times": {"this_property": ["Our DFT code, r²SCAN single point, 7 runs: from 15 s (61 atoms, 1 k-point) to 36 s (61 atoms, 1 k-point, charged cell) on 4 vCPUs (Intel Xeon), summing to 2.8 min.", "Our DFT code, HSE06 single point with band energies (20 atoms, 16 k-points, bands at 2 k-points): 47 s on 16 vCPUs (AMD EPYC 9R45).", "Our DFT code, r²SCAN single point with band energies (20 atoms, 54 k-points, bands at 4 k-points): 64 s on 4 vCPUs (AMD EPYC 7R43).", "Our DFT code, r²SCAN DFPT Γ-point phonons, permittivity and Born charges with their ground state (20 atoms, 32 k-points, further k-points of its own for the field's response): 1.7 min on 16 vCPUs (AMD EPYC).", "pydefect, finite-size charge corrections, 17 runs: 2 to 4 s each on 4 vCPUs, summing to 43 s.", "Its runs, timed or not, include those on the perfect crystal, and any on an element, but not those behind its hull of competing phases."]}}